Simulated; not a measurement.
{"formula": "Ba2Mg2P3", "space_group": "C2/m", "property": "infrared spectrum", "method": {"name": "r²SCAN+rVV10, from the harmonic vibrations at Γ and the Born charges, with the response to a field in r²SCAN", "program": "dft", "known_error": "In our tests of r²SCAN on 200 measured infrared and Raman lines of 41 crystals, half of the frequencies were within 1.6% and nine in ten within 7%, soft ones worst, but no intensity was compared with a measurement."}, "notes": ["By symmetry, the optical modes are 14Ag + 7Bg, seen in Raman spectra alone; and 6Au + 12Bu, seen in infrared spectra alone.", "Only a few kinds of bond are examined in naming a mode's motion, so it may also stretch others.", "The lines are at their harmonic, transverse frequencies. Stability away from Γ wasn't calculated. Intensities are areas, averaged over directions and for a mole of the formula as it's written. A relative one has the largest as 100, and is null where symmetry forbids the line. Brackets give the direction of the field that is absorbed. Only the main shares of the kinetic energy are given."], "caution": "Some of these results are doubtful; see the notes after them.", "structure": {"cell": {"a": 16.859, "b": 4.404, "c": 12.361, "beta": 126.41}, "sites": [["Ba", "4i", 0.1146, 0, 0.4621], ["Ba", "4i", 0.2272, 0, 0.8285], ["Mg", "4i", 0.0859, 0, 0.1501], ["Mg", "4i", 0.4644, 0, 0.1821], ["P", "4i", 0.1073, 0, 0.9564], ["P", "4i", 0.3529, 0, 0.7095], ["P", "4i", 0.4385, 0, 0.3881]], "relaxed_in": "r²SCAN+rVV10", "starting_structure": "a calculated one from the Alexandria database"}, "values": {"infrared_active_lines": 18, "strongest_line_cm-1": 291, "its_intensity_km_per_mol": 495, "total_intensity_km_per_mol": 3513, "highest_polar_longitudinal_frequency_cm-1": 371, "lines": [{"frequency_cm-1": 61, "symmetry": "Au (∥ b)", "relative_intensity": 2, "raman_active": false, "kinetic_energy": "Ba 96%"}, {"frequency_cm-1": 65, "symmetry": "Bg", "relative_intensity": null, "raman_active": true, "kinetic_energy": "Ba 97%"}, {"frequency_cm-1": 65, "symmetry": "Bu (⊥ b)", "relative_intensity": 2, "raman_active": false, "kinetic_energy": "Ba 84%"}, {"frequency_cm-1": 75, "symmetry": "Ag", "relative_intensity": null, "raman_active": true, "kinetic_energy": "Ba 91%"}, {"frequency_cm-1": 76, "symmetry": "Bg", "relative_intensity": null, "raman_active": true, "kinetic_energy": "Ba 91%"}, {"frequency_cm-1": 80, "symmetry": "Ag", "relative_intensity": null, "raman_active": true, "kinetic_energy": "Ba 93%"}, {"frequency_cm-1": 94, "symmetry": "Ag", "relative_intensity": null, "raman_active": true, "kinetic_energy": "Ba 86%"}, {"frequency_cm-1": 99, "symmetry": "Bu (⊥ b)", "relative_intensity": 0, "raman_active": false, "kinetic_energy": "Ba 92%"}, {"frequency_cm-1": 100, "symmetry": "Bg", "relative_intensity": null, "raman_active": true, "kinetic_energy": "P 97%"}, {"frequency_cm-1": 105, "symmetry": "Ag", "relative_intensity": null, "raman_active": true, "kinetic_energy": "Ba 88%"}, {"frequency_cm-1": 113, "symmetry": "Au (∥ b)", "relative_intensity": 17, "raman_active": false, "kinetic_energy": "P 40%, Mg 34%, Ba 26%"}, {"frequency_cm-1": 123, "symmetry": "Bg", "relative_intensity": null, "raman_active": true, "kinetic_energy": "P 46%, Mg 45%"}, {"frequency_cm-1": 129, "symmetry": "Bu (⊥ b)", "relative_intensity": 49, "raman_active": false, "kinetic_energy": "P 40%, Ba 38%, Mg 22%"}, {"frequency_cm-1": 146, "symmetry": "Bu (⊥ b)", "relative_intensity": 48, "raman_active": false, "kinetic_energy": "Ba 38%, P 31%, Mg 30%"}, {"frequency_cm-1": 148, "symmetry": "Au (∥ b)", "relative_intensity": 53, "raman_active": false, "kinetic_energy": "P 88%"}, {"frequency_cm-1": 154, "symmetry": "Ag", "relative_intensity": null, "raman_active": true, "kinetic_energy": "P 54%, Mg 26%, Ba 20%"}, {"frequency_cm-1": 165, "symmetry": "Bg", "relative_intensity": null, "raman_active": true, "kinetic_energy": "P 61%, Mg 38%"}, {"frequency_cm-1": 167, "symmetry": "Bu (⊥ b)", "relative_intensity": 30, "raman_active": false, "kinetic_energy": "P 81%"}, {"frequency_cm-1": 172, "symmetry": "Ag", "relative_intensity": null, "raman_active": true, "kinetic_energy": "Mg 55%, P 30%"}, {"frequency_cm-1": 182, "symmetry": "Bu (⊥ b)", "relative_intensity": 71, "raman_active": false, "kinetic_energy": "P 76%, Mg 21%"}, {"frequency_cm-1": 183, "symmetry": "Ag", "relative_intensity": null, "raman_active": true, "kinetic_energy": "P 74%, Mg 24%"}, {"frequency_cm-1": 184, "symmetry": "Au (∥ b)", "relative_intensity": 0, "raman_active": false, "kinetic_energy": "P 61%, Mg 39%"}, {"frequency_cm-1": 202, "symmetry": "Bu (⊥ b)", "relative_intensity": 36, "raman_active": false, "kinetic_energy": "P 58%, Mg 41%"}, {"frequency_cm-1": 213, "symmetry": "Ag", "relative_intensity": null, "raman_active": true, "kinetic_energy": "P 73%, Mg 25%"}, {"frequency_cm-1": 232, "symmetry": "Bu (⊥ b)", "relative_intensity": 21, "raman_active": false, "kinetic_energy": "Mg 63%, P 36%"}, {"frequency_cm-1": 237, "symmetry": "Ag", "relative_intensity": null, "raman_active": true, "kinetic_energy": "Mg 63%, P 37%"}, {"frequency_cm-1": 239, "symmetry": "Bu (⊥ b)", "relative_intensity": 19, "raman_active": false, "kinetic_energy": "P 81%, Mg 19%"}, {"frequency_cm-1": 263, "symmetry": "Ag", "relative_intensity": null, "raman_active": true, "kinetic_energy": "P 82%, Mg 18%"}, {"frequency_cm-1": 271, "symmetry": "Bu (⊥ b)", "relative_intensity": 14, "raman_active": false, "kinetic_energy": "P 63%, Mg 36%"}, {"frequency_cm-1": 281, "symmetry": "Ag", "relative_intensity": null, "raman_active": true, "kinetic_energy": "P 63%, Mg 36%"}, {"frequency_cm-1": 286, "symmetry": "Bg", "relative_intensity": null, "raman_active": true, "kinetic_energy": "P 50%, Mg 50%"}, {"frequency_cm-1": 291, "symmetry": "Au (∥ b)", "relative_intensity": 100, "raman_active": false, "kinetic_energy": "Mg 57%, P 43%"}, {"frequency_cm-1": 305, "symmetry": "Ag", "relative_intensity": null, "raman_active": true, "kinetic_energy": "Mg 63%, P 37%"}, {"frequency_cm-1": 309, "symmetry": "Au (∥ b)", "relative_intensity": 65, "raman_active": false, "kinetic_energy": "Mg 58%, P 42%"}, {"frequency_cm-1": 311, "symmetry": "Bu (⊥ b)", "relative_intensity": 97, "raman_active": false, "kinetic_energy": "Mg 59%, P 40%"}, {"frequency_cm-1": 311, "symmetry": "Bg", "relative_intensity": null, "raman_active": true, "kinetic_energy": "Mg 61%, P 39%"}, {"frequency_cm-1": 345, "symmetry": "Bu (⊥ b)", "relative_intensity": 85, "raman_active": false, "kinetic_energy": "Mg 60%, P 40%"}, {"frequency_cm-1": 354, "symmetry": "Ag", "relative_intensity": null, "raman_active": true, "kinetic_energy": "Mg 64%, P 36%"}, {"frequency_cm-1": 397, "symmetry": "Ag", "relative_intensity": null, "raman_active": true, "kinetic_energy": "P 97%", "motion": "stretches P–P"}]}, "ground_state": {"method": "r²SCAN+rVV10", "program": "dft", "energy_above_hull_meV_per_atom": 11, "magnetic_order": "none"}, "notes_on_the_results": {"notes": ["The second strongest line, at 311 cm⁻¹, is 97% as strong as the strongest, so a small error could make them change places.", "The Born charges, as means over directions and each element's atoms, are 2.67 for Ba, 1.72 for Mg and −2.93 for P. A line's dipole needn't follow from the mean Born charges, since their principal values run from 2.24 to 3.42 for Ba and from −3.55 to −2.37 for P.", "The remaining notes are on the crystal's structure and ground state.", "At its size, the gap in r²SCAN+rVV10 is typically 20 to 40% too narrow, by our tests, and can be under half the real one."]}, "run_times": {"this_property": ["r²SCAN+rVV10 finite-difference Γ-point phonons with their ground state (14 atoms, 120 k-points): 3.2 min on 16 vCPUs (Intel Xeon).", "r²SCAN DFPT permittivity and Born charges with their ground state (14 atoms, 120 k-points, 540-point k-mesh for the density and further k-points of its own for the field's response): 2.5 min on 16 vCPUs (AMD EPYC).", "Together these used 92 vCPU-minutes."]}}